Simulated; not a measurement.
{"formula": "Fe3NiIr2", "space_group": "Cmmm", "property": "Mössbauer parameters", "of": {"nucleus": "193Ir"}, "method": {"name": "r²SCAN", "program": "dft", "known_error": "These runs use the DFT code's usual PAW data, as the ground state did."}, "notes": ["The hyperfine field rests on the calculated magnetic order, leaves out its orbital and dipolar parts, which can be as large, and isn't given as a value. It has hardly been tested at this nucleus, and may be several times off.", "Spin–orbit coupling is left out, which can move the gradients at and beside Ir. In our tests it moved some heavy elements' by next to nothing, and Bi's in Bi₂Se₃ by over half.", "The gradients are those of the magnetic state, whose order, uneven filling of the orbitals or slight distortion can give a site a gradient or an asymmetry that the structure's symmetry forbids.", "The remaining notes are on the crystal's structure and ground state.", "r²SCAN puts the magnetic metals Cr, Fe and Co too low in energy beside many of their compounds, so one that has been made can seem unstable, most of all where that element is among its competing phases.", "r²SCAN can give a metal moments that are too large, or that the real one lacks, and can choose the wrong order."], "structure": {"cell": {"a": 3.84, "b": 11.447, "c": 3.457}, "sites": [["Fe", "2a", 0, 0, 0], ["Fe", "4i", 0, 0.3363, 0], ["Ni", "2c", 0.5, 0, 0.5], ["Ir", "4j", 0, 0.1633, 0.5]], "relaxed_in": "r²SCAN", "starting_structure": "a calculated one from the Alexandria database"}, "values": {"sites": {"Ir": {"isomer_shift_mm_per_s": 0.74, "quadrupole_splitting_mm_per_s": 1.18, "Vzz_1e21_V_per_m2": 7.62, "asymmetry": 0.09, "Vzz_axis": "along c", "contact_hyperfine_field_T": null}}}, "ground_state": {"method": "r²SCAN", "program": "dft", "energy_above_hull_meV_per_atom": 48, "magnetic_order": "antiferromagnetic"}, "notes_on_the_results": {"notes": ["The parameters are for atoms at rest. Velocities are for the γ ray of 73 keV. The splitting has the sign of eQVzz, for the ground level's tabulated quadrupole moment Q of +751 mb (Stone, IAEA, INDC(NDS)-0833, 2021).", "At Ir the calculation gives a contact hyperfine field of zero.", "By Löwdin's projections in the DFT code, Ir's d orbitals hold 8.13 electrons, and dxy + dx²−y² − (dxz + dyz)/2 − dz² is −0.06, with z along the axis of Vzz. These counts move charge from anions to cations, so they compare only between sites with like neighbours, and to about 0.03 electron. A positive imbalance makes Vzz more positive, but uneven p orbitals, which aren't counted, often outweigh it.", "The isomer shift is against Ir metal, from the density at the nucleus by a straight line that is fitted to the measured shifts of 7 sites. So few sites make the known error itself unsure, and five of them are complex ions, which we calculated in salts of our own choice."]}, "run_times": {"this_property": ["r²SCAN single point with electric field gradients (12 atoms, 1,296 k-points, spin-polarised): 2.7 min on 16 vCPUs (Intel Xeon).", "r²SCAN single point with electric field gradients on a coarser k-mesh as a check (12 atoms, 540 k-points, spin-polarised): 2.1 min on 4 vCPUs (Intel Xeon).", "r²SCAN single point (12 atoms, 540 k-points, spin-polarised): 27 s on 16 vCPUs (AMD EPYC).", "Together these used 59 vCPU-minutes."]}}